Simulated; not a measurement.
{"title": "The residual resistivity of Al2Ti (space group Cmmm) with a long-range order of -0.01", "composition, at.%": {"Ti": 33.3, "Al": 66.7}, "the perfect crystal": "Al2Ti (space group Cmmm), Cmmm (65)", "series": ["The residual resistivity of Al2Ti (space group Cmmm) as it loses its order", "The residual resistivity of aluminides with a long-range order of about 0"], "method": "The Kubo–Greenwood formula, summed by our own script on the levels and velocities of plane-wave PAW DFT in VASP 6.6.1, in PBEsol, r²SCAN and LDA, all on structures that PBEsol relaxed at 400 eV on 2×2×2 k-points. Each method has one self-consistent run on each cell, on 8 other inequivalent k-points, at 400 eV, with a Gaussian smearing of 0.1 eV and the PBE PAW datasets Al and Ti_pv. The moments are collinear and began parallel, but were free to turn over, and no other magnetic order was tried. Each spin's resistivity is fitted alone, and the two are combined in parallel, as if no spin flipped. PBEsol comes first, since r²SCAN tends to overestimate metals' moments. Since weak moments are easily lost, each run's charge first settled without spin, and moments of 1.2 μB on each Ti then had 20 steps of plain mixing, before Pulay's. The atoms' relaxation had no spin. The perfect crystal was run without spin. A periodic cell conducts perfectly by itself, so each one's conductivity, as a mean over directions, was summed with an added scattering rate η of 0.1 to 0.5 eV (a Lorentzian's half width), and fitted to 1/(ρ + aη) + cη. The result is the cells' mean ρ, and the extrapolation is our own. The atoms are at rest, so it leaves out phonons, as well as grain boundaries, surfaces, spin–orbit coupling and localisation beyond the cell.", "structures found by": "Three supercells of different shapes each had 64 Ti and 128 Al sites. In each, 43 random atoms of each element swapped places. The long-range order is 1 less the shares of each element's sites that hold the other, so that 0 is random. Each cell was shaken and relaxed on the learned potential PET-MAD, and PBEsol then relaxed its atoms and its cell. The disorder is frozen in, and wasn't annealed. We didn't calculate whether the crystal would hold so much, or would hold it in this form, so a real film may instead have other defects, clusters or a second phase.", "our tests": "We compared about 680 of our results with about 3 defects for each 100 sites, in PBEsol, with the dilute limit by another method and program, which they needn't match exactly. In hosts with ample carriers, about 530 defects with no spin gave a median of 0.99 times that limit, with four fifths between 0.78 and 1.22 times, and all between 0.3 and 2.5. Another 70 weak scatterers, whose limit is under 5 µΩ·cm, gave 0.8 to 2.3 times, and 34 that were run with spin 0.2 to 1.9. In semimetals and other hosts with few carriers, 46 gave 0.1 to 3.3 times. That leaves out the cases that we call unresolved and ten whose guests lay in another place, and no larger amount was compared. The functionals share these errors, so their spread is no bound on them.", "lab check": "This method narrowly passed its lab check on crystals. r²SCAN (or PBEsol, for three with moments) was off by a factor of 1.32 on average, where our limit for passing is 1.35, against the measured residual resistivities of 21 crystals with 2 to 26% of vacancies or solutes. It gave 0.6 to 1.3 times the measured value, but 3.5 times for one nitride whose perfect crystal is unstable. It put in the right order all ten pairs that differ only in amount, and whose measured values differ by over 20%. None had interstitials or exchanged atoms, and none was of NiAl, TiN, Ru, Mo, Rh or Ir.", "doubts": ["Its moments began parallel, and its electrons' spins never flip. Unaligned moments or spin–orbit coupling could raise the value. r²SCAN tends to overestimate metals' moments."], "results": {"PBEsol": {"the residual resistivity, in µΩ·cm": 145, "the same from each cell alone, µΩ·cm": [136, 148, 152], "the same from η of 0.2 to 0.6 eV, µΩ·cm": 144, "the same for each spin alone, along the starting moments and against them, as a mean over the cells with spin, µΩ·cm": [290, 290], "states at the Fermi level, per eV and atom": 0.75, "the perfect crystal's states there": 0.42, "energy over the perfect crystal, eV per atom": 0.209, "mean and largest size of an atom's moment, μB": [0.0, 0.02], "each cell's net moment and the sum of its atoms' moments' sizes, μB": [[0.0, 0.0], [0.0, 0.0], [0.1, 0.1]]}, "r²SCAN": {"the residual resistivity, in µΩ·cm": 153, "the same from each cell alone, µΩ·cm": [142, 157, 159], "the same from η of 0.2 to 0.6 eV, µΩ·cm": 151, "the same for each spin alone, along the starting moments and against them, as a mean over the cells with spin, µΩ·cm": [330, 290], "states at the Fermi level, per eV and atom": 0.63, "the perfect crystal's states there": 0.37, "energy over the perfect crystal, eV per atom": 0.228, "mean and largest size of an atom's moment, μB": [0.05, 0.71], "each cell's net moment and the sum of its atoms' moments' sizes, μB": [[5.7, 8.7], [7.6, 9.0], [11.0, 12.0]]}, "LDA": {"the residual resistivity, in µΩ·cm": 145, "the same from each cell alone, µΩ·cm": [135, 147, 152], "the same from η of 0.2 to 0.6 eV, µΩ·cm": 143, "the same for each spin alone, along the starting moments and against them, as a mean over the cells with spin, µΩ·cm": [290, 290], "states at the Fermi level, per eV and atom": 0.76, "the perfect crystal's states there": 0.42, "energy over the perfect crystal, eV per atom": 0.217, "mean and largest size of an atom's moment, μB": [0.0, 0.0], "each cell's net moment and the sum of its atoms' moments' sizes, μB": [[0.0, 0.0], [0.0, 0.0], [0.0, 0.0]]}}, "the methods' range, as % of their mean": 5, "each element's rough share of the states at the Fermi level within the atoms' spheres, in PBEsol, %": {"Ti": 89, "Al": 11}, "the relaxed cells, in PBEsol": {"density, g/cm³": 3.52, "the perfect crystal's density, g/cm³": 3.62, "swelling over the perfect crystal with as many sites, % by volume (unsure by 0.5 points or more)": 3.1, "the largest principal strain of any cell against the perfect crystal, at equal volumes, % (unsure by up to 2 points)": 2.6, "rms move of the atoms from their sites, Å": 0.12, "shortest and typical distance from an atom of the first element to the nearest of the second, Å": {"Ti–Ti": [2.66, 2.79], "Ti–Al": [2.67, 2.75], "Al–Al": [2.68, 2.77]}}, "the first cell": {"vectors, Å": [[-1.974, -6.018, 12.02], [-14.025, 6.015, -0.036], [-4.012, -11.992, -8.002]], "atoms, Å": [["Al", -8.03, 1.99, -0.02], ["Al", -14.05, -12.03, 4.01], ["Al", -14.02, -6.01, -6.01], ["Al", -11.95, -9.95, -3.99], ["Al", -11.96, -7.91, -1.97], ["Al", -11.95, -9.98, 0.0], ["Al", -11.97, -1.98, -0.05], ["Al", -11.95, -5.91, 0.03], ["Al", -14.03, -6.02, 2.03], ["Al", -12.01, -7.98, 2.02], ["Al", -12.03, -3.9, 2.01], ["Al", -11.96, -10.04, 4.01], ["Al", -13.99, -6.01, 5.99], ["Al", -11.97, -8.04, 5.97], ["Al", -9.96, -3.99, -4.05], ["Al", -12.06, -2.01, 8.01], ["Al", -11.98, -6.05, 8.02], ["Al", -9.98, -2.01, -1.97], ["Al", -10.02, 3.95, -0.03], ["Al", -12.0, -0.01, 1.99], ["Al", -10.03, -1.99, 2.04], ["Al", -9.96, 1.97, 2.03], ["Al", -13.96, -7.95, -3.95], ["Al", -10.08, 0.0, 4.06], ["Al", -12.16, -0.02, 5.99], ["Al", -14.07, -10.0, -1.96], ["Al", -10.02, -4.02, 8.01], ["Al", -14.02, -7.99, -0.01], ["Al", -14.07, -11.96, -0.08], ["Al", -16.05, -12.03, 1.99], ["Al", -9.98, -2.01, 9.99], ["Al", -14.03, -9.99, 1.97], ["Al", -9.95, -7.93, 0.05], ["Al", -11.98, -11.99, 1.97], ["Al", -10.0, -13.98, 1.92], ["Al", -9.92, -9.97, 1.99], ["Al", -10.0, -16.01, 4.0], ["Al", -10.01, -7.97, 4.0], ["Al", -11.97, -12.03, 5.99], ["Al", -7.99, -7.97, -6.05], ["Al", -8.03, -10.01, -3.97], ["Al", -9.95, -5.89, -2.03], ["Al", -7.99, -7.97, -2.09], ["Al", -8.01, -9.95, 0.0], ["Al", -7.96, -5.95, 0.01], ["Al", -9.97, -5.97, 2.06], ["Al", -8.0, -3.95, 2.06], ["Al", -8.02, -9.99, 3.97], ["Al", -8.01, -1.97, 4.15], ["Al", -8.0, -5.97, 4.06], ["Al", -10.06, -6.02, 6.02], ["Al", -7.97, -8.01, 6.04], ["Al", -8.01, -1.94, 7.9], ["Al", -8.0, -5.98, 8.02], ["Al", -7.97, -4.0, 9.96], ["Al", -6.0, -3.98, -0.03], ["Al", -12.0, -13.99, 4.01], ["Al", -6.0, -0.01, -0.05], ["Al", -7.94, -0.05, 2.06], ["Al", -6.01, -2.01, 2.07], ["Al", -10.05, -10.0, -6.0], ["Al", -6.0, -4.01, 4.13], ["Al", -10.03, -7.95, -4.02], ["Al", -5.98, -1.96, 6.02], ["Al", -7.99, -11.99, -2.01], ["Al", -6.0, -13.94, -2.07], ["Al", -1.98, -4.04, 8.1], ["Al", -6.03, -8.03, 0.02], ["Al", -6.01, -11.96, -0.02], ["Al", -8.03, -12.0, 1.97], ["Al", -6.02, -13.94, 2.02], ["Al", -6.04, -9.95, 2.05], ["Al", -6.06, -15.99, 3.98], ["Al", -6.0, -7.92, 4.0], ["Al", -6.0, -11.96, 4.0], ["Al", -7.95, -11.99, 5.97], ["Al", -5.98, -14.05, 5.99], ["Al", -4.03, -10.05, -4.03], ["Al", -5.94, -8.04, 8.0], ["Al", -6.02, -6.01, -2.05], ["Al", -4.07, -8.05, -2.0], ["Al", -3.93, -4.04, -2.07], ["Al", -4.0, -2.02, 0.01], ["Al", -4.03, -5.98, -0.02], ["Al", -6.0, -5.96, 2.06], ["Al", -3.99, -8.0, 1.98], ["Al", -3.99, -4.0, 2.03], ["Al", -3.95, -7.96, 5.99], ["Al", -3.99, -4.01, 6.0], ["Al", -4.02, -6.02, 8.04], ["Al", -5.97, -5.97, 9.94], ["Al", -4.0, -3.98, 9.96], ["Al", -2.0, -4.03, 0.0], ["Al", -8.04, -13.99, 3.97], ["Al", -2.05, 0.02, 0.02], ["Al", -4.04, -0.05, 2.02], ["Al", -1.92, -2.04, 2.06], ["Al", -6.04, -9.99, -6.04], ["Al", -12.08, 2.05, 3.98], ["Al", -16.01, -1.98, -4.1], ["Al", -15.94, -6.08, -3.94], ["Al", -4.04, -12.02, -2.01], ["Al", -16.04, -4.04, -1.96], ["Al", -16.05, -2.03, -0.06], ["Al", -16.07, -6.0, -0.03], ["Al", -16.02, -1.97, 3.88], ["Al", -16.0, -6.02, 3.96], ["Al", -15.98, -8.02, 5.95], ["Al", -15.97, -6.05, 7.93], ["Al", -16.04, -0.1, -2.15], ["Al", -14.05, 1.99, -2.16], ["Al", -13.99, -3.98, 0.01], ["Al", -14.01, 3.94, -0.01], ["Al", -14.03, -0.02, -0.12], ["Al", -14.05, -3.93, 3.93], ["Al", -17.98, -7.99, -3.98], ["Al", -2.0, -6.0, 5.97], ["Al", -14.1, -1.98, 5.95], ["Al", -14.01, 2.03, 5.99], ["Al", -14.05, -3.98, 7.98], ["Al", -14.06, -0.04, 8.09], ["Al", -18.05, -9.98, 2.04], ["Al", -11.98, 1.9, -0.07], ["Al", -17.95, -8.01, 4.0], ["Al", -18.0, -12.02, 3.97], ["Al", -18.03, -5.99, -6.04], ["Al", -12.03, 3.98, 1.98], ["Al", -16.02, -4.05, -6.1], ["Ti", -13.93, -8.07, 4.06], ["Ti", -12.05, -7.99, -6.04], ["Ti", -14.01, -10.08, 5.98], ["Ti", -12.05, -2.1, -4.05], ["Ti", -12.02, -5.94, -4.0], ["Ti", -13.92, -5.95, -1.98], ["Ti", -11.92, -3.95, -1.99], ["Ti", -12.09, -2.03, 4.04], ["Ti", -12.03, -5.92, 3.99], ["Ti", -12.03, -3.96, 6.0], ["Ti", -11.96, -0.05, -2.05], ["Ti", -11.99, -3.98, 9.92], ["Ti", -9.92, -3.95, 0.11], ["Ti", -9.94, -0.05, 0.06], ["Ti", -10.05, -4.0, 4.0], ["Ti", -10.1, -1.97, 6.01], ["Ti", -5.97, -3.92, 7.96], ["Ti", -9.97, -12.01, -0.02], ["Ti", -9.99, -12.05, 3.94], ["Ti", -9.89, -10.02, 5.99], ["Ti", -9.91, -8.09, 8.05], ["Ti", -7.93, -5.96, -4.11], ["Ti", -8.03, -3.98, -1.97], ["Ti", -7.96, -2.01, -0.01], ["Ti", -8.0, -7.91, 1.99], ["Ti", -8.11, -3.99, 6.03], ["Ti", -7.87, -10.06, 8.01], ["Ti", -8.05, -0.02, -1.96], ["Ti", -5.9, -2.0, -2.0], ["Ti", -5.95, 0.01, 4.08], ["Ti", -12.05, -11.93, -2.06], ["Ti", -9.97, -9.92, -1.95], ["Ti", -1.93, -3.97, 3.94], ["Ti", -6.0, -8.11, -4.03], ["Ti", -6.03, -11.96, -4.12], ["Ti", -5.99, -9.98, -2.02], ["Ti", -5.97, -9.94, 5.93], ["Ti", -4.02, -6.1, -4.05], ["Ti", -4.08, -10.05, 0.07], ["Ti", -3.98, -9.95, 3.98], ["Ti", -4.0, -2.04, 3.98], ["Ti", -3.98, -5.92, 3.99], ["Ti", -5.99, -5.99, 6.01], ["Ti", -4.02, -10.07, 7.91], ["Ti", -7.88, -14.01, -0.06], ["Ti", -3.95, -8.03, 10.13], ["Ti", -15.95, -8.02, -1.91], ["Ti", -16.13, -10.03, 0.04], ["Ti", -4.03, -12.01, 2.1], ["Ti", -16.04, -8.0, 1.93], ["Ti", -16.03, -3.99, 1.96], ["Ti", -15.97, -10.03, 3.97], ["Ti", -4.04, -12.01, 5.94], ["Ti", -16.07, -3.99, 5.98], ["Ti", -14.14, -4.0, -4.08], ["Ti", -16.04, -1.94, 8.01], ["Ti", -13.99, -2.08, -2.02], ["Ti", -2.02, -6.01, 1.94], ["Ti", -14.07, -1.89, 1.9], ["Ti", -14.0, 1.93, 1.93], ["Ti", -14.07, 0.04, 3.86], ["Ti", -18.11, -7.94, -0.02], ["Ti", -2.06, -6.04, 10.15], ["Ti", -14.08, -2.06, 10.0]]}, "run_times": ["relaxations with the learned potential PET-MAD, and not DFT, 4 runs (192 atoms): 18 to 51 s each on 4 vCPUs (AMD EPYC, Intel Xeon).", "PBEsol relaxation, in VASP, 4 runs (192 atoms): 747 to 2,618 s each on 32 vCPUs (AMD EPYC, Intel Xeon).", "r²SCAN single point with optical matrix elements, in VASP, 6 runs (192 atoms): 1,891 to 19,524 s each on 32 vCPUs (AMD EPYC, Intel Xeon).", "PBEsol single point with optical matrix elements, in VASP, 6 runs (192 atoms): 1,509 to 5,714 s each on 32 vCPUs (AMD EPYC).", "LDA single point with optical matrix elements, in VASP, 6 runs (192 atoms): 918 to 5,435 s each on 32 vCPUs (AMD EPYC, Intel Xeon)."]}